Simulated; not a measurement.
{"formula": "CdSiAs2", "space_group": "I-42d", "property": "relaxed structure and ground state", "method": {"name": "PBE", "program": "VASP 6.6.1", "in_general": "The crystal is relaxed with density functional theory in VASP, a plane-wave PAW code, using PBE, a GGA functional, with spin. DFT starts from a learned potential's guess (PET-MAD or PET-OMat) where that lies near the starting structure, and from the starting structure too where the guess goes far. A few collinear magnetic orders are tried wherever a moment survives, and the relaxation keeps the starting symmetry unless such an order lowers it. All this is at 0 K, for perfectly ordered crystals, without zero-point energy, spin–orbit coupling, a Hubbard U or long-range dispersion forces. VASP gives the energies, forces and stresses, and our own optimiser moves the atoms and the cell, with the stress corrected for the finite cutoff."}, "values": {"volume_Å3_per_atom": 24.65, "density_g_per_cm3": 4.89, "formation_energy_eV_per_atom": -0.132, "band_gap_eV": 0.42, "least_direct_gap_eV": 0.42, "magnetic_order": "none"}, "structure": {"cell": {"a": 5.967, "c": 11.079}, "sites": [["Cd", "4a", 0, 0, 0], ["Si", "4b", 0, 0, 0.5], ["As", "8d", 0.2898, 0.25, 0.125]], "relaxed_in": "PBE", "starting_structure": "a calculated one from the Materials Project", "before_relaxation": {"space_group": "I-42d", "cell": {"a": 5.915, "c": 10.983}, "sites": [["Cd", "4a", 0, 0, 0], ["Si", "4b", 0, 0, 0.5], ["As", "8d", 0.2907, 0.25, 0.125]]}}, "notes_on_the_results": {"notes": ["Relaxed CdSiAs₂: space group I-42d, 8 atoms in the primitive cell, 24.65 Å³ per atom, 4.89 g/cm³", "Neighbours: Cd has 4 As at 2.67 Å [CdAs₄ tetrahedron, angles 106 to 118°]. Si has 4 As at 2.39 Å [SiAs₄ tetrahedron]. As has 2 Si at 2.39 Å (117° apart) and 2 Cd at 2.67 Å.", "Formation energy: −0.132 eV per atom, from hcp Cd (space group P6_3/mmc), Si (space group Fd-3m) and grey As (space group R-3m).", "Magnetism: no moments survive from a start with parallel spins.", "Band gap (PBE): 0.42 eV, direct, at Γ."]}, "run_times": {"this_calculation": ["VASP, PBE single point, 3 runs (8 atoms): from 19 s (3×3×3 k-mesh, spin-polarised, light settings) to 44 s (5×5×5 k-mesh) on 16 vCPUs, summing to 96 s.", "The learned potential PET-OMat, finite-difference Hessian to precondition DFT's relaxation (8 atoms): 10 s on 4 vCPUs (AMD EPYC).", "VASP, PBE relaxation (8 atoms, 75 k-points, 2 steps): 35 s on 16 vCPUs (AMD EPYC).", "VASP, PBE single point with band energies (8 atoms, 5×5×5 k-mesh, bands at 73 k-points): 73 s on 16 vCPUs (AMD EPYC).", "Together these used 55 vCPU-minutes."]}}